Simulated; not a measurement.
{"formula": "LaZn2Al2", "space_group": "P4/nmm", "property": "Bader charges", "method": {"name": "r²SCAN, with Bader's analysis of the density", "program": "our DFT code", "known_error": "In our tests on over 100 crystals, our DFT code's and VASP's mean charges of an element differed by 0.01 e in the median, and by about 0.3 e at most, in perchlorates, where our DFT code's match a calculation with all the electrons."}, "notes": ["Sites are numbered by element in the order of the structure's list, and are given only where an element's atoms differ by 0.05 e or more.", "A Bader charge is not an oxidation state: in a salt it's usually smaller, and in an alloy it also counts how the atoms share the space.", "Our own script averages the atoms' charges, and gives any maximum of the density on a bond between two like atoms of a non-metal or metalloid to those atoms.", "Electrons between the atoms, as in an electride, count as an atom's unless the density has a maximum there."], "values": {"mean_charges_e": {"La": 1.4, "Zn": -1.32, "Al": 0.61}, "charges_of_unlike_sites_e": {"Zn1": -1.04, "Zn2": -1.59}, "mean_basin_volumes_Å3": {"La": 23.2, "Zn": 23.1, "Al": 15.0}}, "structure": {"origin_choice": 2, "cell": {"a": 4.311, "c": 10.703}, "sites": [["La", "2c", 0.25, 0.25, 0.2464], ["Zn", "2a", 0.75, 0.25, 0], ["Zn", "2c", 0.25, 0.25, 0.6359], ["Al", "2b", 0.75, 0.25, 0.5], ["Al", "2c", 0.25, 0.25, 0.8707]], "relaxed_in": "r²SCAN", "starting_structure": "a calculated one from the Alexandria database"}, "ground_state": {"method": "r²SCAN", "program": "our DFT code", "energy_above_hull_meV_per_atom": 24, "magnetic_order": "none"}, "notes_on_the_results": {"notes": ["The remaining notes are on the crystal's structure and ground state.", "The crystal lies 24 meV per atom above another structure of this formula, a measured one (COD 1523892) in space group I4/mmm."]}, "run_times": {"this_property": ["Our DFT code, r²SCAN single point with Bader charges (10 atoms, 432 k-points): 57 s on 4 vCPUs (Intel Xeon)."]}}